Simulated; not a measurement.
{"formula": "KErTe4", "space_group": "P4/nbm", "property": "band gap", "method": {"name": "HSE06, without phonons or spin–orbit coupling, but for the values that name the coupling", "program": "our DFT code", "known_error": "In our tests on six semiconductors with 4f electrons in the core, HSE06's gap was narrower than the measured one, mostly an edge of absorption, by 0.35 eV on average and by up to 0.6."}, "notes": ["HSE06's band edges were sought on its k-mesh, at points where the ground state's bands lie at or near their edges, and where its own levels pointed to a narrower gap. So a place that symmetry doesn't fix is usually taken from those bands, and is only rough.", "Real 4f levels can lie within the gap, and absorb light below it.", "Coordinates of k are in the reciprocal axes of the conventional cell.", "The remaining notes are on the crystal's structure and ground state.", "Er is calculated as trivalent, with its 4f electrons held in the core, so their moment and levels are left out. Its PAW file is pslibrary's, regenerated with an added f projector that was set by agreement with VASP.", "The ground state's values with spin–orbit coupling are our DFT code's without it, plus the changes that VASP finds in r²SCAN, since our DFT code can't add it with our PAW files that hold 4f electrons in the core."], "values": {"band_gap_eV": 0.61, "gap_type": "indirect", "valence_top_at": "Γ", "conduction_bottom_at": "near k = (0.29, 0.29, 0)", "least_direct_gap_eV": 1.62, "least_direct_gap_at": "Γ", "band_gap_with_spin_orbit_eV": 0.56, "least_direct_gap_with_spin_orbit_eV": 1.55}, "structure": {"origin_choice": 2, "cell": {"a": 6.79, "c": 8.595}, "sites": [["K", "2a", 0.25, 0.25, 0], ["Er", "2b", 0.25, 0.25, 0.5], ["Te", "8m", 0.1041, 0.8959, 0.2895]], "relaxed_in": "r²SCAN+rVV10", "starting_structure": "a calculated one, made by putting other elements into a structure from the Materials Project or the Crystallography Open Database and relaxing it with the learned potential PET-OMat"}, "ground_state": {"method": "r²SCAN+rVV10", "program": "our DFT code", "energy_above_hull_meV_per_atom": 10, "band_gap_eV": 0.28, "band_gap_with_spin_orbit_eV": 0.23, "magnetic_order_without_4f_moments": "none"}, "notes_on_the_results": {"notes": ["The gap with spin–orbit coupling is HSE06's, less the 0.05 eV that the coupling takes from the gap in VASP's r²SCAN on this structure. That is only an estimate. The least direct gap with it is estimated in the same way. The coupling can't be added in our DFT code, since our PAW files with 4f electrons in the core are only scalar-relativistic."]}, "run_times": {"this_property": ["Our DFT code, HSE06 single point with band energies (12 atoms, 54 k-points, bands at 7 k-points): 14 min on 16 vCPUs (Intel Xeon)."]}}